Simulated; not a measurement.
{"formula": "LaIn(AsO4)2", "space_group": "I-4", "property": "lattice thermal conductivity", "of": {"temperature_K": 600}, "method": {"name": "the phonons' Boltzmann equation with three-phonon, four-phonon and isotope scattering, and wave-like tunnelling between branches, on forces from r²SCAN", "program": "The DFT code, phono3py 4.13 and FourPhonon 1.3, with our own scripts for the force constants", "known_error": "In our test of r²SCAN near 300 K on 7 crystals with such strongly damped phonons, it was typically a factor of 1.4 from the measured value, and mostly too low."}, "notes": ["The crystal is taken as perfectly ordered, and any mixing of its elements on one kind of site, as in a solid solution, would usually lower the conductivity, and greatly if their masses differ widely.", "The conductivity is a mean over directions, for the perfect lattice as it is at 0 K, whether or not that survives to this temperature.", "The force constants were fitted to the forces in 118 randomly displaced supercells, with Born charges found by perturbation theory with r²SCAN.", "The strongest bonds set the cubic forces' share, which says little of a loosely held atom.", "The carriers' medians are weighted by the heat that each mode carries, and that of the free path needn't be the product of the other two. These medians follow whichever modes still carry the heat, so more scattering can raise them.", "Branches are counted from the lowest at each wavevector.", "The phonons' mesh has 810 wavevectors, and a listed mode's share of the heat is that of all its equivalent wavevectors together. The modes nearest Γ also stand for the longer waves that the mesh misses, so their shares, and those of the lowest frequencies, depend on the mesh. The four-phonon rates are sampled at random, so the lifetime and share of a mode that is scattered mostly that way can be far off.", "Tunnelling between branches is in the conductivity, and is left out of the shares of the heat and of the medians.", "An element's sites are numbered in the order in which the structure lists them.", "Wavevectors q are in the reciprocal axes of the conventional cell.", "The remaining notes are on the crystal's structure and ground state.", "The gap in r²SCAN is typically 20 to 30% too narrow, by our tests."], "caution": "Some of these results are doubtful; see the notes after them.", "values": {"conductivity_W_per_m_K": 1.3, "conductivity_by_axis_W_per_m_K": {"a": 1.4, "b": 1.4, "c": 0.98}, "isotopically_pure_conductivity_W_per_m_K": 1.3, "conductivity_in_100_nm_grains_W_per_m_K": 1.2, "conductivity_by_axis_within_one_100_nm_grain_W_per_m_K": {"a": 1.4, "b": 1.4, "c": 0.96}, "frequency_below_which_heat_is_carried_in_100_nm_grains_cm-1": {"50%": 85, "90%": 434}, "percent_of_heat_by_the_lowest_three_branches_in_100_nm_grains": 54, "lattice_thermal_diffusivity_mm2_per_s": 0.41, "isochoric_heat_capacity_MJ_per_m3_K": 3.12, "heat_carriers": {"median_free_path_nm": 1.5, "median_speed_km_per_s": 2.1, "median_lifetime_ps": 0.8, "percent_of_heat_capacity_that_carries_half_the_heat": 2.5}, "frequency_below_which_heat_is_carried_cm-1": {"50%": 78, "90%": 419}, "percent_of_heat_by_frequency_cm-1": {"0 to 100": 57, "100 to 200": 19, "200 to 300": 8, "300 to 400": 5, "400 to 500": 4, "500 to 600": 1, "600 to 700": 0, "700 to 800": 3, "over 800": 3}, "percent_of_heat_by_branch": {"1": 13, "2": 22, "3": 21, "4": 3, "5": 2, "6": 2, "7 to 36": 37}, "modes_that_carry_the_most_heat": [{"branch": 3, "at": "q = (1/9, 0, 1/5)", "equivalent_wavevectors": 8, "frequency_cm-1": 53, "speed_km_per_s": 5.4, "lifetime_ps": 2.4, "percent_of_heat": 4.4}, {"branch": 3, "at": "q = (1/9, 0, 0)", "equivalent_wavevectors": 4, "frequency_cm-1": 45, "speed_km_per_s": 5.9, "lifetime_ps": 2.8, "percent_of_heat": 3.9}, {"branch": 2, "at": "q = (1/9, 0, 0)", "equivalent_wavevectors": 4, "frequency_cm-1": 25, "speed_km_per_s": 3.8, "lifetime_ps": 6.5, "percent_of_heat": 3.9}, {"branch": 2, "at": "q = (1/9, 0, 1/5)", "equivalent_wavevectors": 8, "frequency_cm-1": 29, "speed_km_per_s": 3.3, "lifetime_ps": 4.1, "percent_of_heat": 2.9}, {"branch": 3, "at": "q = (1/9, 1/9, 1/5)", "equivalent_wavevectors": 8, "frequency_cm-1": 69, "speed_km_per_s": 5.3, "lifetime_ps": 1.3, "percent_of_heat": 2.1}, {"branch": 3, "at": "q = (0, 0, 1/5)", "equivalent_wavevectors": 2, "frequency_cm-1": 30, "speed_km_per_s": 5.1, "lifetime_ps": 5.1, "percent_of_heat": 1.9}, {"branch": 3, "at": "q = (1/9, 1/9, 0)", "equivalent_wavevectors": 4, "frequency_cm-1": 65, "speed_km_per_s": 5.7, "lifetime_ps": 1.6, "percent_of_heat": 1.7}, {"branch": 1, "at": "q = (1/9, 0, 1/5)", "equivalent_wavevectors": 8, "frequency_cm-1": 24, "speed_km_per_s": 2.6, "lifetime_ps": 3.7, "percent_of_heat": 1.5}], "heat_capacity_weighted_anharmonic_linewidth_percent_of_frequency": 6.1, "cubic_forces_at_classical_thermal_displacements_percent_of_harmonic": 20, "four_phonon_percent_of_heat_carrying_phonons_scattering": 22, "tunnelling_percent_of_conductivity": 44}, "structure": {"cell": {"a": 5.015, "c": 11.577}, "sites": [["La", "2a", 0, 0, 0], ["In", "2c", 0, 0.5, 0.25], ["As", "2b", 0, 0, 0.5], ["As", "2d", 0, 0.5, 0.75], ["O", "8g", 0.1339, 0.2489, 0.4194], ["O", "8g", 0.1581, 0.7505, 0.8223]], "relaxed_in": "r²SCAN", "starting_structure": "a calculated one from the Alexandria database"}, "ground_state": {"method": "r²SCAN", "program": "dft", "energy_above_hull_meV_per_atom": 67, "magnetic_order": "none"}, "notes_on_the_results": {"notes": ["The conductivity would be 18% higher without four-phonon scattering, and unchanged in the relaxation-time approximation.", "Our own correction for the longest sound waves, which phono3py's mesh samples poorly, gives 6% of the conductivity.", "The grains' walls are taken to scatter every phonon. The conductivity in grains includes 0.57 W/(m K) of tunnelling, which was calculated again with the walls' scattering added to the modes' widths. The values by axis within one grain include tunnelling.", "Tunnelling isn't calculated again for the mean values without four-phonon scattering and with one isotope of each element, but is held at 0.57 W/(m K).", "By the fitted force constants, the lowest optical mode at Γ is 109 cm⁻¹, moving the atoms mostly along c, with 69% of its kinetic energy on In, 19% on As (11% on As1) and 12% on O (10% on O1); and the lowest mode of the waves that double the cell, at the zone-boundary point q = (0, 0, 1), is 53 cm⁻¹, moving the atoms mostly perpendicular to c, with 41% of its kinetic energy on In, 24% on O (13% on O1 and 11% on O2), 20% on As (12% on As2) and 15% on La. A mode can be low because its atoms are heavy, so these shares needn't show which atom is held most loosely.", "At 600 K its phonons are strongly damped. Heat then also shifts their frequencies, which is left out, and can change the value by a third or more.", "A separate calculation of its harmonic spectrum, by frozen waves, found no imaginary mode at its own wavevectors."]}, "run_times": {"this_property": ["Drawing of randomly displaced supercells: 2 s on 4 vCPUs (Intel Xeon).", "r²SCAN single point, 24 runs (60 atoms): from 6 s (2×2×2 k-mesh) to 13 s (12 k-points) on 16 vCPUs (AMD EPYC), summing to 3.4 min.", "r²SCAN single point, 98 runs: from 7 s (36 atoms, 2×2×2 k-mesh) to 31 s (60 atoms, 6 k-points) on 4 vCPUs (AMD EPYC), summing to 25 min.", "r²SCAN DFPT permittivity and Born charges with their ground state (12 atoms, 128 k-points, further k-points of its own for the field's response): 15 s on 16 vCPUs (AMD EPYC).", "phono3py and FourPhonon, phonon Boltzmann transport with three-phonon scattering and randomly sampled four-phonon processes, after a fit of force constants to given forces (12 atoms, 810 three-phonon q-points): 3.6 min on 16 vCPUs (Intel Xeon).", "Together these used 3.6 vCPU-hours."]}}